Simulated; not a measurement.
{"formula": "Zn4MnSe5", "space_group": "I-4", "property": "refractive index and optical absorption", "method": {"name": "r²SCAN+rVV10 by independent particles, moved to HSE06's gap, without excitons, local fields, phonons or spin–orbit coupling", "program": "dft", "known_error": "We have no test on magnets, and in our tests on 54 other crystals with direct gaps over 1.2 eV, it missed the refractive index measured below the gap by 3% on average."}, "notes": ["In a magnet one shift for all transitions is crude, and those within an ion's own shell, which colour many such crystals, are missing.", "The onsets share the error of HSE06's gap. In our tests on eight chalcogenides of divalent manganese, HSE06 missed the measured gap by 0.3 eV on average, and was about 1 eV too narrow in the one oxide.", "The remaining notes are on the crystal's structure and ground state.", "Without a U, the gap in r²SCAN+rVV10 of a compound with moments on an open d shell can be several times too narrow.", "r²SCAN+rVV10 can choose the wrong magnetic order, or give one to a crystal that really has none."], "values": {"refractive_index_at_long_wavelengths": 2.45, "electronic_permittivity": 5.99, "refractive_index_at_589_nm": 2.61, "birefringence_at_long_wavelengths": 0.0, "birefringence_at_589_nm": 0.002, "abbe_number": null, "onset_of_direct_absorption_at_1_per_μm_eV": 2.64, "onset_above_band_gap_eV": 0.03, "onset_of_direct_absorption_at_10_per_μm_eV": 3.6, "direct_absorption_at_589_nm_per_μm": 0, "efficiency_of_an_ideal_solar_cell_0.5_μm_thick_by_direct_absorption_percent": 9.7}, "structure": {"cell": {"a": 8.979, "c": 5.685}, "sites": [["Zn", "8g", 0.0998, 0.3022, 0.5007], ["Mn", "2a", 0, 0, 0], ["Se", "2c", 0, 0.5, 0.25], ["Se", "8g", 0.1027, 0.7962, 0.7425]], "relaxed_in": "r²SCAN+rVV10", "starting_structure": "a guess, made by putting other elements into a structure that a learned potential had relaxed, and scaling its cell"}, "ground_state": {"method": "r²SCAN+rVV10", "program": "dft", "energy_above_hull_meV_per_atom": 14, "magnetic_order": "antiferromagnetic"}, "notes_on_the_results": {"notes": ["Every transition is moved up by 0.65 eV, which makes the least direct gap 2.61 eV, as in HSE06. That is also its band gap.", "The transition across r²SCAN+rVV10's least direct gap is allowed: its Kane energy 2|p|²/m is 6.39 eV, as a mean over polarisations (9.6 across c and 0.00 along c). That is summed over the 2 transitions within about 0.03 eV of the lowest. Another strong transition lies only 0.05 eV higher, and isn't counted.", "The polarisations' onsets lie close together: their spread, from where one reaches 1 per μm to where all do, is 0.04 eV.", "Up to 10 eV, the mean ε₂, smoothed by 0.1 eV, has peaks of 8.5 at 5.3 eV and 11 at 6.8 eV.", "The mean index rises by 0.1761 from 656 to 486 nm, for an Abbe number of 9.1, which doesn't count, since the crystal absorbs at or near those wavelengths.", "Sunlight (AM1.5G) offers 4.9 mA/cm² above the band gap of 2.61 eV, of which a film 500 nm thick on a mirror, with no reflection at its front, absorbs 4.6. With only the radiative loss of a perfect absorber with that gap, a film's efficiency would be 9.7%."]}, "run_times": {"this_property": ["HSE06 single point (20 atoms, 16 k-points, spin-polarised): 37 s on 16 vCPUs (AMD EPYC).", "r²SCAN+rVV10 single point with independent-particle optics (20 atoms, 90 k-points, 45-point k-mesh for the optics, 238 bands, k·p interpolation between the k-points, spin-polarised): 43 s on 16 vCPUs (AMD EPYC).", "r²SCAN+rVV10 single point with independent-particle optics (20 atoms, 90 k-points, 1 k-point for the optics, 44 empty bands, spin-polarised): 83 s on 16 vCPUs (AMD EPYC).", "Together these used 43 vCPU-minutes."]}}